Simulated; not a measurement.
{"formula": "WMnRhIr", "space_group": "Pmmm", "property": "magnetic ground state among collinear orders", "method": {"name": "r²SCAN", "program": "dft", "known_error": "On metals of V to Ni other than oxides and halides in our tests, it told rightly whether a magnet has a net moment or is an antiferromagnet in 82 of 96, made strong magnets' net moments 14% too large on average, and gave moments to 13 of 22 that have no magnetic order. Its competing phases and elements may have used any of our builds. Put on one zero, their energies agreed within 0.13 meV per atom in nine of ten, but about one magnetic run in fifty ended in another state."}, "notes": ["The moments are spins alone, and a site's is that within a sphere whose radius is about 0.4 of its atom's shortest bond.", "The values with spin–orbit coupling rest on a further run, with no atom moved and the spins started along c. All the others leave it out.", "Moments that are too large can reverse the polarisation's sign, as they do in iron.", "In our tests r²SCAN made most magnetic metals' net moments too large, a few by over half. A weak moment can be several times too large, and even a large one may not be real."], "caution": "Some of these results are doubtful; see the notes after them.", "structure": {"cell": {"a": 3.76, "b": 3.858, "c": 3.868}, "sites": [["W", "1a", 0, 0, 0], ["Mn", "1g", 0, 0.5, 0.5], ["Rh", "1d", 0.5, 0, 0.5], ["Ir", "1f", 0.5, 0.5, 0]], "relaxed_in": "r²SCAN", "starting_structure": "a calculated one from the Alexandria database"}, "values": {"magnetic_order": "ferrimagnetic", "kind_of_order_is_decided_in_this_method": true, "net_moment_μB_per_formula_unit": 2.0, "magnetisation_T": 0.42, "site_moments_μB": {"W": -0.63, "Mn": 2.99, "Rh": -0.09, "Ir": -0.07}, "spin_polarisation_at_fermi_level_percent": -2, "with_spin_orbit": {"sizes_of_spin_moments_μB": {"W": 0.6, "Mn": 2.99}, "net_spin_moment_μB_per_formula_unit": 2.05}, "without_it_on_the_same_k_points": {"sizes_of_spin_moments_μB": {"W": 0.63, "Mn": 2.99}, "net_spin_moment_μB_per_formula_unit": 2.01}, "list_of_orders": [{"order": "parallel spins on Mn with W opposed", "energy_meV_per_magnetic_atom": 0}, {"order": "spins opposed in none of the Mn–Mn pairs at 3.76 Å and 1/4 at 3.86 Å", "energy_meV_per_magnetic_atom": 15.4}, {"order": "spins opposed in none of the Mn–Mn pairs at 3.76 Å and all at 3.86 Å", "energy_meV_per_magnetic_atom": 63}, {"order": "spins opposed in none of the Mn–Mn pairs at 3.76 Å and half at 3.86 Å", "energy_meV_per_magnetic_atom": 88}, {"order": "spins opposed in all of the Mn–Mn pairs at 3.76 Å and all at 3.86 Å", "energy_meV_per_magnetic_atom": 148}]}, "ground_state": {"method": "r²SCAN", "program": "dft", "energy_above_hull_meV_per_atom": 138}, "notes_on_the_results": {"notes": ["By their coarse meshes of k-points, the list's energies can be several meV off.", "The polarisation is averaged over about 0.1 eV, and is negative since it favours the minority spin.", "This is the lowest state found from 11 collinear starts. The list's distances and energies, per Mn, are from rougher runs with fewer k-points, on the structure relaxed from parallel spins. With the two compared states relaxed and with the full k-points, the best other state whose large spins aren't parallel lies 6.2 meV per Mn higher. The best other state turns over less often than the simplest orders do, as with two layers up and two down, or unevenly, as with one spin in four. Against parallel spins, the lowest of the simplest lies at +56 meV per Mn with the full k-points. The list leaves out further states, from +109 up."]}}